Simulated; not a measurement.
{"formula": "K4Na2BiP", "space_group": "P-6m2", "property": "electric field gradients and quadrupole couplings", "method": {"name": "r²SCAN+rVV10", "program": "dft", "known_error": "In our tests on 74 crystals, 83 quadrupole couplings of various elements lay typically 10% from the measured ones, and within 25% four times in five, though small ones can be far off."}, "notes": ["The gradients are for atoms at rest. Vzz is the tensor's principal value of largest size. A coupling is the size of eQVzz/h, for the isotope's tabulated quadrupole moment Q (Stone, IAEA, INDC(NDS)-0833, 2021, and for Bi arXiv:2503.19488). A site's number counts its element's sites in the structure's order. The gradients are calculated with harder PAW data than usual, which can change the gradients at elements other than Bi by about a tenth.", "Spin–orbit coupling is left out, which can move the gradients at and beside Bi. In our tests it moved some heavy elements' by next to nothing, and Bi's in Bi₂Se₃ by over half.", "The remaining notes are on the crystal's structure and ground state.", "Without spin–orbit coupling, the gap in r²SCAN+rVV10 of a compound of Pb, Bi or Po can be far wider than the real one, as it is in PbTe and Bi₂Te₃.", "With spin–orbit coupling a gap in r²SCAN+rVV10 is usually too narrow, so it needn't be nearer the real one than the gap without."], "values": {"sites": {"K1": {"Vzz_1e21_V_per_m2": -0.21, "asymmetry": 0.0, "isotope": "39K", "quadrupole_coupling_size_MHz": 0.306, "highest_NQR_line_MHz": 0.153}, "K2": {"Vzz_1e21_V_per_m2": -1.54, "asymmetry": 0.0, "isotope": "39K", "quadrupole_coupling_size_MHz": 2.25, "highest_NQR_line_MHz": 1.12}, "Na1": {"Vzz_1e21_V_per_m2": 1.99, "asymmetry": 0.0, "isotope": "23Na", "quadrupole_coupling_size_MHz": 5.0, "highest_NQR_line_MHz": 2.5}, "Na2": {"Vzz_1e21_V_per_m2": 1.79, "asymmetry": 0.0, "isotope": "23Na", "quadrupole_coupling_size_MHz": 4.51, "highest_NQR_line_MHz": 2.26}, "Bi": {"Vzz_1e21_V_per_m2": 10.7, "asymmetry": 0.0, "Vzz_axis": "along c", "isotope": "209Bi", "quadrupole_coupling_size_MHz": 109, "highest_NQR_line_MHz": 18.2}, "P": {"Vzz_1e21_V_per_m2": -1.29, "asymmetry": 0.0}}}, "structure": {"cell": {"a": 5.448, "c": 10.642}, "sites": [["K", "2g", 0, 0, 0.3453], ["K", "2h", "1/3", "2/3", 0.1775], ["Na", "1e", "2/3", "1/3", 0], ["Na", "1f", "2/3", "1/3", 0.5], ["Bi", "1a", 0, 0, 0], ["P", "1d", "1/3", "2/3", 0.5]], "relaxed_in": "r²SCAN+rVV10", "starting_structure": "a calculated one from the Open Quantum Materials Database"}, "ground_state": {"method": "r²SCAN+rVV10", "program": "dft", "energy_above_hull_meV_per_atom": 22, "magnetic_order": "none"}, "notes_on_the_results": {"notes": ["By Löwdin's projections, Bi's p orbital along the axis of Vzz holds 1.59 electrons, and the two across it 1.60 each on average. These counts move charge from anions to cations, so they compare only between sites with like neighbours, and to about 0.03 electron. In our tests an imbalance of under 0.2 electron followed the gradient poorly."]}, "run_times": {"this_property": ["r²SCAN+rVV10 single point with electric field gradients (8 atoms, 196 k-points, 800 eV cutoff): 62 s on 4 vCPUs (Intel Xeon).", "r²SCAN+rVV10 single point (8 atoms, 196 k-points): 30 s on 4 vCPUs (Intel Xeon).", "Together these used 6.1 vCPU-minutes."]}}